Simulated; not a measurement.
{"formula": "Ag5Zn2Al2", "space_group": "P-1", "property": "relaxed structure and formation energy", "method": {"name": "r²SCAN", "program": "dft", "known_error": "On alloys and other crystals with few anions or none in our tests, it missed measured formation enthalpies by 0.05 eV per atom and volumes by 1.5% on average. Its competing phases and elements may have used any of our builds. Put on one zero, their energies agreed within 0.13 meV per atom in nine of ten, but about one magnetic run in fifty ended in another state."}, "notes": ["A learned potential took the relaxation's first steps, and DFT finished it. No distortion of lower symmetry was looked for, except any that an order of spins or orbitals brings, so the crystal may be unstable against one.", "The hull is built from a list of measured and predicted phases of these elements, in the same method. Most of those were relaxed by a learned potential and then loosely by DFT, which in a few left the potential's cell as it was.", "In our tests the cohesive energies of 22 transition metals missed by 0.4 eV per atom on average, and a compound carries its elements' errors in proportion.", "The states at the Fermi level are averaged over about 0.1 eV.", "A label such as Ag1 counts that element's sites, in the structure's order.", "The formation energy is relative to fcc Ag, hcp Zn and fcc Al.", "Our list of phases has no other structure of this formula, so none was compared."], "values": {"formation_energy_eV_per_atom": -0.01, "energy_above_hull_meV_per_atom": 44, "cohesive_energy_eV_per_atom": 2.73, "band_gap_eV": 0.0, "states_at_fermi_level_per_eV_per_atom": 0.24, "unenhanced_sommerfeld_coefficient_mJ_per_K2_per_mol_of_atoms": 0.57, "density_g_per_cm3": 8.16, "volume_Å3_per_atom": 16.38, "magnetic_order": "none", "dimensions_of_bonding": 3, "is_polar": false, "nearest_neighbours_Å": {"Zn–Zn": 2.51, "Ag–Zn": 2.66, "Ag–Al": 2.69}, "neighbours": {"Ag1": "2 Zn at 2.66 Å, 4 Al (2 at 2.71 and 2 at 3.00 Å) and 6 Ag (2 at 2.82, 2 at 2.86 and 2 at 2.96 Å) [cuboctahedron]", "Ag2": "3 Al (1 at 2.69, 1 at 2.83 and 1 at 2.95 Å), 3 Zn (1 at 2.77, 1 at 2.83 and 1 at 2.86 Å) and 6 Ag at 2.86 to 2.96 Å [distorted anticuboctahedron]", "Ag3": "3 Zn (1 at 2.66, 1 at 2.71 and 1 at 2.81 Å), 3 Al (1 at 2.71, 1 at 2.78 and 1 at 2.87 Å) and 5 Ag at 2.82 to 3.01 Å", "Zn": "1 Zn at 2.51 Å, 7 Ag at 2.66 to 2.86 Å and 2 Al at 2.79 and 3.02 Å", "Al": "8 Ag at 2.69 to 3.00 Å, 2 Zn at 2.79 and 3.02 Å and 2 Al at 2.93 and 3.05 Å"}, "lowest_mixture_of_other_formulas": [{"formula": "Ag3Al", "space_group": "R3", "share_of_atoms": 0.444, "formation_energy_eV_per_atom": -0.064, "structure_is_from": "the Materials Project"}, {"formula": "AgZn2", "space_group": "Fd-3m", "share_of_atoms": 0.333, "formation_energy_eV_per_atom": -0.048, "structure_is_by_analogy": true}, {"formula": "AgAl", "space_group": "Pmmn", "share_of_atoms": 0.222, "formation_energy_eV_per_atom": -0.043, "structure_is_from": "Alexandria"}], "energy_above_that_mixture_meV_per_atom": 44}, "structure": {"cell": {"a": 4.834, "b": 5.059, "c": 6.704, "alpha": 72.07, "beta": 70.94, "gamma": 85.61}, "sites": [["Ag", "1a", 0, 0, 0], ["Ag", "2i", 0.1859, 0.5912, 0.7723], ["Ag", "2i", 0.2534, 0.6642, 0.3137], ["Zn", "2i", 0.3011, 0.1558, 0.5696], ["Al", "2i", 0.3916, 0.214, 0.1249]], "relaxed_in": "r²SCAN", "before_relaxation": {"source": "a calculated one from the Alexandria database", "space_group": "P-1", "cell": {"a": 4.879, "b": 5.074, "c": 6.833, "alpha": 73.77, "beta": 69.7, "gamma": 88.76}, "sites": [["Ag", "1a", 0, 0, 0], ["Ag", "2i", 0.1916, 0.5825, 0.7725], ["Ag", "2i", 0.2652, 0.6781, 0.3143], ["Zn", "2i", 0.2763, 0.1411, 0.5575], ["Al", "2i", 0.3797, 0.2282, 0.1226]]}}, "notes_on_the_results": {"notes": ["No lower state came from starting with parallel spins."]}, "run_times": {"relaxation_and_ground_state": ["The learned potential PET-MAD, first guess at the structure, which DFT may not use (9 atoms): 13 s on 4 vCPUs (Intel Xeon).", "r²SCAN single point, 2 runs (9 atoms): 23 s (240 k-points, light settings) and 29 s (72 k-points, spin-polarised) on 4 vCPUs (AMD EPYC).", "r²SCAN single point, 3 runs (9 atoms): from 9 s (240 k-points, spin-polarised, light settings) to 14 s (624 k-points) on 16 vCPUs (AMD EPYC), summing to 35 s.", "r²SCAN relaxation, 2 runs (9 atoms, 6 steps): 18 s (280 k-points) and 31 s (624 k-points) on 16 vCPUs (AMD EPYC).", "r²SCAN single point with band energies (9 atoms, 330 k-points, bands at 805 k-points): 21 s on 16 vCPUs (AMD EPYC).", "Together these used 32 vCPU-minutes."]}}